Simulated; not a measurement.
{"formula": "Mg2Sn3O8", "space_group": "P6_3mc", "property": "relaxed structure and formation energy", "method": {"name": "r²SCAN", "program": "dft", "known_error": "On oxides and halides in our tests, it missed measured formation enthalpies by 0.07 eV per atom and volumes by 1% on average. Its competing phases and elements may have used any of our builds. Put on one zero, their energies agreed within 0.13 meV per atom in nine of ten, but about one magnetic run in fifty ended in another state."}, "notes": ["A learned potential took the relaxation's first steps, and DFT finished it. No distortion of lower symmetry was looked for, except any that an order of spins or orbitals brings, so the crystal may be unstable against one.", "The values with spin–orbit coupling rest on a further run, with no atom moved. All the others leave it out.", "The hull is built from a list of measured and predicted phases of these elements, in the same method. Most of those were relaxed by a learned potential and then loosely by DFT, which in a few left the potential's cell as it was.", "A label such as Mg1 counts that element's sites, in the structure's order.", "The formation energy is relative to hcp Mg, grey Sn and O₂ molecules.", "The relaxed crystal is itself among the listed phases, one from the Materials Project.", "The gap in r²SCAN is typically 20 to 30% too narrow, by our tests."], "caution": "Some of these results are doubtful; see the notes after them.", "values": {"formation_energy_eV_per_atom": -2.148, "energy_above_hull_meV_per_atom": 67, "cohesive_energy_eV_per_atom": 4.91, "band_gap_eV": 2.89, "gap_is_direct": true, "least_direct_gap_eV": 2.89, "density_g_per_cm3": 5.61, "volume_Å3_per_atom": 12.12, "magnetic_order": "none", "formation_energy_with_spin_orbit_eV_per_atom": -2.143, "band_gap_with_spin_orbit_eV": 2.89, "least_direct_gap_with_spin_orbit_eV": 2.89, "dimensions_of_bonding": 3, "is_polar": true, "nearest_neighbours_Å": {"Mg–O": 2.02, "Sn–O": 2.04}, "neighbours": {"Mg1": "4 O (3 at 2.02 and 1 at 2.05 Å) [MgO₄, with angles of 99 and 118°]", "Mg2": "6 O (3 at 2.06 and 3 at 2.19 Å) [MgO₆ octahedron, angles 79 to 97°]", "Sn": "6 O at 2.04 to 2.14 Å [SnO₆ octahedron, angles 83 to 102°]", "O1": "3 Sn at 2.07 Å", "O2": "1 Mg at 2.05 Å and 3 Sn at 2.14 Å", "O3": "2 Sn at 2.04 Å and 1 Mg at 2.06 Å", "O4": "2 Mg at 2.02 and 2.19 Å and 2 Sn at 2.09 Å"}, "shortest_distances_of_other_pairs_Å": {"Sn–Sn": 3.08, "Mg–Sn": 3.24, "Mg–Mg": 3.48}, "lowest_mixture_of_other_formulas": [{"formula": "Mg2SnO4", "space_group": "P4_122", "share_of_atoms": 0.538, "formation_energy_eV_per_atom": -2.511, "structure_is_from": "Alexandria"}, {"formula": "SnO2", "space_group": "P4_2/mnm", "share_of_atoms": 0.462, "formation_energy_eV_per_atom": -1.869, "structure_is_from": "the Materials Project"}], "energy_above_that_mixture_meV_per_atom": 67}, "structure": {"cell": {"a": 6.245, "c": 9.33}, "sites": [["Mg", "2b", "1/3", "2/3", 0], ["Mg", "2b", "1/3", "2/3", 0.3733], ["Sn", "6c", 0.1644, 0.8356, 0.6597], ["O", "2a", 0, 0, 0.0455], ["O", "2b", "1/3", "2/3", 0.7798], ["O", "6c", 0.1692, 0.8308, 0.2618], ["O", "6c", 0.4817, 0.5183, 0.5326]], "relaxed_in": "r²SCAN", "before_relaxation": {"source": "a calculated one from the Materials Project", "space_group": "P6_3mc", "cell": {"a": 6.318, "c": 9.543}, "sites": [["Mg", "2b", "1/3", "2/3", 0], ["Mg", "2b", "1/3", "2/3", 0.375], ["Sn", "6c", 0.1645, 0.8355, 0.6612], ["O", "2a", 0, 0, 0.0476], ["O", "2b", "1/3", "2/3", 0.7813], ["O", "6c", 0.1699, 0.8301, 0.2625], ["O", "6c", 0.4818, 0.5182, 0.534]]}}, "notes_on_the_results": {"notes": ["Through its 4 O, Mg1 shares corners with 3 Mg (Mg–O–Mg 129°) and 9 Sn. Through its 6 O, Mg2 shares edges with 3 Sn, and corners with 3 Mg (Mg–O–Mg 129°) and 6 Sn. Through its 6 O, Sn shares edges with 1 Mg and 4 Sn, and corners with 5 Mg.", "Learned potentials relaxed some other structures of this formula and put them higher, and DFT didn't calculate them, so one may still be lower. The nearest is in space group C2/m, and is estimated to lie about 25 meV per atom higher.", "No moments survive from a start with parallel spins.", "The band gap is direct, at Γ."]}, "run_times": {"relaxation_and_ground_state": ["The learned potential PET-MAD, first guess at the structure, which DFT may not use (26 atoms): 13 s on 4 vCPUs (AMD EPYC).", "r²SCAN single point, 3 runs (26 atoms): from 11 s (48 k-points) to 29 s (144 k-points) on 4 vCPUs (Intel Xeon), summing to 66 s.", "r²SCAN relaxation (26 atoms, 48 k-points, 5 steps): 20 s on 4 vCPUs (Intel Xeon 6975P-C).", "r²SCAN single point with band energies, 2 runs (26 atoms, 48 k-points): 15 s (bands at 3 k-points) and 48 s (bands at 48 k-points) on 4 vCPUs (Intel Xeon 6975P-C).", "r²SCAN+SOC single point with band energies (26 atoms, 48 k-points, bands at 8 k-points): 61 s on 4 vCPUs (Intel Xeon 6975P-C).", "Together these used 15 vCPU-minutes."]}}